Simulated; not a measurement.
{"formula": "TiSi", "space_group": "Pnma", "property": "surface energy and work function", "of": {"face": "(2 1 0)", "termination": "Si, with Ti at 0.15 Å beneath it as cut"}, "method": {"name": "r²SCAN on a slab", "program": "dft", "known_error": "In our r²SCAN tests, work functions were 0.2 eV too low on average and up to 0.7 (37 faces of 16 crystals), and five elements' mean surface energies within 21% of measurement; compounds' are untested."}, "notes": ["The surface stress is rough: in our test on one face of a metal, it went from 0.8 to 1.9 N/m with the mesh and the thickness.", "The cut breaks 24.7 Ti–Si (2.57 to 2.76 Å), 20.6 Ti–Ti (3.19 to 3.48 Å) and 4.1 Si–Si (2.39 Å) bonds per nm², for the two new faces together.", "The slab is bare and stoichiometric. A learned potential (PET-OMat) chose its cut and starting positions, from which r²SCAN relaxed it. A reconstruction may have been missed, and no other thickness was tried."], "structure": {"cell": {"a": 6.513, "b": 3.628, "c": 4.99}, "sites": [["Ti", "4c", 0.1759, 0.25, 0.1282], ["Si", "4c", 0.044, 0.25, 0.6449]], "relaxed_in": "r²SCAN", "starting_structure": "a calculated one from the Materials Project", "slab": {"atoms": 40, "thickness_A": 12.1, "surface_cell": {"a": 4.99, "b": 9.75, "gamma": 90.0}}}, "values": {"surface_energy_J_per_m2": 1.59, "work_function_eV": 4.43, "tensile_surface_stress_averaged_over_directions_N_per_m": 2.0, "outer_atoms_move_out_from_slab_middle_A": {"Si": 0.11}}, "ground_state": {"method": "r²SCAN", "program": "dft", "energy_above_hull_meV_per_atom": 0, "magnetic_order": "none"}, "run_times": {"this_property": ["The learned potential PET-OMat, first guess at the structure, which DFT may not use (8 atoms): 11 s on 4 vCPUs (AMD EPYC).", "The learned potential PET-OMat, screening and relaxations of candidate slabs, 3 runs (at most 112 atoms): from 25 s (1 face) to 1.8 min (13 faces) on 16 vCPUs, summing to 2.6 min.", "r²SCAN relaxation in a fixed cell, 3 runs (cell with vacuum): from 41 s (24 atoms, 60 k-points, 4 steps) to 63 s (40 atoms, 32 k-points, 3 steps) on 16 vCPUs (AMD EPYC), summing to 2.8 min.", "r²SCAN single point, 6 runs: from 5 s (8 atoms, 1,650 k-points) to 40 s (40 atoms, 66 k-points, cell with vacuum) on 16 vCPUs, summing to 2.0 min.", "Together these used 2.0 vCPU-hours.", "These runs were for 3 cuts of its faces together."]}}